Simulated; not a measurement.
{"formula": "Dy(SeO3)Cl", "space_group": "Pnma", "property": "vacancy", "of": {"defect": "Dy vacancy", "charge": 0}, "method": {"name": "r²SCAN supercell, relaxed in a fixed cell", "program": "our DFT code", "known_error": "In 25 pure metals the vacancy's energy was 0.3 eV from the measured one on average and up to 1.1 eV off, and five vacancies other than O's in compounds with a gap were 0.2 to 1.1 eV too low; no alloy or metallic compound was checked, and of magnetic compounds only two oxides, whose O vacancies were 0.3 and 0.9 eV too high."}, "notes": ["It is in a supercell of 72 atoms that repeats every 10.1 Å.", "The 4f electrons of Dy are held in the core, so a vacancy's electrons or holes can't change their number here. If they do in the real crystal, the vacancy takes less energy.", "In the compound the chemical potential of Dy is at most its element's, and wherever it is lower, the vacancy costs less by as much.", "Only the neutral defect was calculated, though in a crystal with a gap a charged one may cost less.", "The remaining notes are on the crystal's structure and ground state.", "Dy is calculated as trivalent, with its 4f electrons held in the core, so their moment and levels are left out. Its PAW file is pslibrary's, regenerated with an added f projector that was set by agreement with VASP.", "The gap in r²SCAN is usually too narrow, but the 4f levels that are left out, above all Pr's and Tb's, can really lie inside a wide gap, and make the real one narrower still."], "caution": "Some of these results are doubtful; see the notes after them.", "values": {"formation_energy_with_its_atom_put_in_its_element_eV": 14.79, "the_same_with_no_atom_moved_eV": 16.48, "element_as": "hcp Dy (space group P6_3/mmc; taken without spin, though weak 5d moments would lower that metal by about 20 meV per atom in r²SCAN with 4f frozen)", "change_of_net_moment_without_4f_moments_muB": 1.0}, "structure": {"cell": {"a": 7.286, "b": 6.938, "c": 8.79}, "sites": [["Dy", "4c", 0.1035, 0.25, 0.0385], ["Se", "4c", 0.2113, 0.25, 0.6323], ["Cl", "4c", 0.436, 0.25, 0.1846], ["O", "4c", 0.2504, 0.25, 0.8198], ["O", "8d", 0.1407, 0.573, 0.0691]], "relaxed_in": "r²SCAN", "starting_structure": "a calculated one from the Materials Project"}, "ground_state": {"method": "r²SCAN", "program": "our DFT code", "energy_above_hull_meV_per_atom": 0, "magnetic_order_without_4f_moments": "none"}, "notes_on_the_results": {"notes": ["Relaxing moves the nearest atoms: 5 O by between 0.13 Å inwards and 0.31 Å outwards. The distances that shorten by 0.4 Å or more, to under 3.6 Å, are 1 Cl–O from 3.27 to 1.65 Å, 1 Cl–O from 3.48 to 2.46 Å, 1 Cl–Se from 3.66 to 3.26 Å, 1 Cl–Cl from 3.82 to 3.00 Å, 1 O–Se from 3.38 to 2.82 Å, 1 Cl–O from 3.27 to 2.65 Å and 3 more, which may include new bonds. One further Cl atom moves by 2.2 Å.", "The crystal's gap in r²SCAN is 5.00 eV, and the vacancy leaves 2.0 electrons in it, about 0.6 eV above the valence band, and 1.0 empty states in it, about 1.2 eV above the valence band, and 2.0 empty states in it, about 3.1 eV above the valence band, and 2.0 empty states in it, about 4.4 eV above the valence band. Further filled levels lie up to about 0.3 eV above the valence band.", "Many real oxides, nitrides and halides trap a hole on one or two anions beside a cation's vacancy, and a functional without exact exchange tends to spread it. So such a vacancy's empty levels may lie much deeper in the gap, and nothing here shows that it is a shallow acceptor.", "A learned potential (PET-OMat) gave DFT its first guess. It also pushed the atoms around this vacancy to look for other minima, and the lowest that it reached in that way led DFT to a higher form. Eight further starting structures for DFT had a new bond between two of the vacancy's anions, or one anion moved into the empty site. One of the second kind gave the lowest form. Also relaxed: the same site from its first guess, 0.02 eV higher (its largest move is O's 1.87 Å, its shortest new contact is O–Se at 1.70 Å and its highest filled level lies about 0.5 eV above the valence band); the same site from a pushed guess, 0.05 eV higher (its largest move is Cl's 1.99 Å, its shortest new contact is Cl–O at 1.71 Å and its highest filled level lies about 0.6 eV above the valence band); the same site from a starting structure with bonded anions, 0.11 eV higher (its largest move is Cl's 1.63 Å, its shortest new contact is Cl–O at 1.68 Å and its highest filled level lies about 0.7 eV above the valence band); the same site from a starting structure with an anion in the empty site, 0.46 eV higher; the same site from a starting structure with an anion in the empty site, 0.69 eV higher; the same site from a starting structure with bonded anions, 1.19 eV higher; the same site from a starting structure with bonded anions, 1.51 eV higher."]}, "run_times": {"this_property": ["The learned potential PET-OMat, relaxations of a supercell with a vacancy (71 atoms, 1 defect position): 4.5 min on 16 vCPUs (AMD EPYC).", "Our DFT code, r²SCAN relaxation in a fixed cell, 23 runs (6 k-points): from 40 s (72 atoms, 6 steps) to 2.9 min (71 atoms, spin-polarised, 19 steps) on 16 vCPUs (AMD EPYC), summing to 39 min.", "Our DFT code, r²SCAN single point, 28 runs (71 atoms, spin-polarised): from 29 s (6 k-points) to 2.7 min (18 k-points) on 16 vCPUs (AMD EPYC), summing to 27 min.", "Our DFT code, r²SCAN single point, 2 runs (24 atoms): 16 s (18 k-points) and 34 s (54 k-points) on 4 vCPUs (AMD EPYC).", "Together these used 19 vCPU-hours.", "Its runs, timed or not, include those on the perfect crystal, but not any shared ones behind its element's energy."]}}